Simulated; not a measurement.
{"material": "amorphous SiO₂/largely crystalline HfO₂ with an oxide layer of 75% Nb and 25% Ac", "family": "dipole layers between amorphous silica and largely crystalline hafnia", "design": {"dopant": "Ac", "codopant": "Nb", "share": 75}, "added_cations_1e14_per_cm2": {"Ac": 1.81, "Nb": 5.44}, "method": "Learned potentials made this structure. NEP89 quenched the two films, and PET-MAD relaxed them, and then, with every mass set to 25 u, melted the middle of the stack at 5000 K, held it at 3200 K for 4.5 ps, cooled it to 1400 K in 9 ps and then to 100 K, and relaxed it. r²SCAN at 500 eV (PAW, Γ point, dipole correction) then relaxed it for up to 12 steps, towards 0.12 eV/Å. Atoms tagged 0 stayed where the potentials put them, and those tagged 2 moved as one body. The undoped stacks' and crystalline oxides' values were calculated beforehand in the DFT code, with the same PAW files. A threshold shift is the vacuum step of a blank, which is the same stack with a layer of HfO₂, less this stack's.", "check_against_measurements": "This method missed its check: for six elements, differences between mean shifts were 0.32 V off, where 0.25 was allowed and predicting no change gives 0.44. That supports a large change's direction, and not its size. The other quantities are unchecked. No measured shift was compared for Ac. No measured shift was compared for Nb.", "limits": "There is no silicon channel, gate metal or fixed charge, and the layer was put at the interface by hand. The potentials have no explicit long-range electrostatics. PET-MAD's energies favour large dipoles more than r²SCAN's do, so it probably exaggerates differences between layers. The slab's free faces can set its gap. The melt's height is fixed by an assumed volume for each oxide, which the added thickness mostly repeats.", "note": "This is one small glass. Its step scatters from glass to glass by 0.6 to 1.2 V, depending on the layer, so only the mean of many is a prediction. A state's shares are as the DFT code divides it among the atoms, and another division would give other shares.", "zero_of_the_shifts": "The blank only adds HfO₂ to HfO₂, which should shift nothing, yet its vacuum step lies 0.26 ± 0.05 V from that of the stack with no layer, for an unknown cause. So the zero of these shifts is unsure by about that much, and those from the blank were mostly more negative than the measured ones. This layer's mean shift is negative from the blank and positive from the stack with no layer, so the calculation doesn't show which way it moves a threshold.", "threshold_shift_of_all_cells_V": {"mean": -0.181, "standard_error": 0.074, "cells": 128, "mean_from_the_stack_with_no_layer": 0.084}, "r2SCAN": {"vacuum_step_hafnia_less_silica_eV": -0.429, "slab_gap_eV": 3.214, "highest_filled_state_shares": {"O": 0.95, "Si": 0.0, "Hf": 0.05, "Ac": 0.0, "Nb": 0.0}, "lowest_empty_state_shares": {"O": 0.31, "Si": 0.01, "Hf": 0.01, "Ac": 0.0, "Nb": 0.67}, "threshold_shift_V": -0.989, "largest_force_left_eV_per_angstrom": 0.079, "dopants": {"Ac": {"effective_coordination_number": 6.2, "oxygen_bond_angstrom": 2.577, "share_of_its_oxygens_on_Si": 0.38, "share_of_its_oxygens_on_Hf": 0.38}, "Nb": {"effective_coordination_number": 4.72, "oxygen_bond_angstrom": 1.923, "share_of_its_oxygens_on_Si": 0.46, "share_of_its_oxygens_on_Hf": 0.31}}, "Si_O_Si_bridges": 41, "oxygens_on_one_Si": 14, "O_O_bonds": 0}, "structure_from_the_learned_potentials": {"cell_angstrom": [10.5, 10.5, 30.0], "elements": "O O O O O O Si O O O O O Si Si O O Si O O Si O O Si Si O O O Si O Si Si O O O O O Si O O O Si O O Si Si Si O Si Si Si Si Si O O Si Si O O O O O Si O O Si O O O O O O O Hf O Hf Hf O Hf Hf Hf O Hf O O O O O O O Hf Hf O Hf Hf O O O O Hf O O O Hf O O O O Hf O O O O O Hf O O O Hf Hf Hf O Hf O O O Hf Hf O O O O O O O O O O Hf Hf O O O Hf O O Ac O O O O O O O O O O Nb Nb O Ac Nb O Nb O Nb O O Nb O O", "tags": "11011101000011110100001111110101011001101010001011111001111110011000000121112121222212212121211121221121211211122111211112222122112212222121112211111111111111111111111111", "positions_angstrom": [[8.729, 3.608, 11.48], [1.736, 0.883, 12.701], [5.738, 10.232, 6.302], [7.01, 4.785, 19.244], [5.24, 4.517, 13.105], [3.793, 0.444, 10.945], [6.43, 6.566, 7.53], [0.061, 3.952, 13.334], [1.25, 0.537, 7.415], [0.655, 1.933, 5.295], [3.642, 8.702, 6.74], [6.142, 5.999, 9.052], [4.646, 4.483, 16.265], [5.841, 5.359, 10.478], [10.055, 1.33, 9.098], [6.036, 8.789, 11.846], [0.728, 7.141, 7.931], [2.199, 1.742, 9.506], [9.621, 7.134, 5.384], [8.644, 1.46, 8.269], [10.139, 5.967, 7.689], [3.02, 0.403, 5.622], [8.982, 3.751, 13.08], [0.418, 0.088, 13.261], [0.538, 9.005, 12.939], [9.616, 0.592, 12.439], [2.498, 5.032, 12.906], [3.845, 4.424, 12.27], [0.461, 9.756, 5.189], [7.069, 7.592, 12.282], [0.999, 1.764, 8.452], [4.254, 5.271, 10.921], [2.16, 6.698, 7.279], [1.233, 7.263, 9.509], [6.256, 3.806, 10.611], [4.944, 6.432, 6.816], [1.363, 0.512, 5.798], [7.782, 2.483, 9.155], [9.697, 7.498, 14.673], [7.773, 0.113, 8.043], [3.11, 0.385, 9.464], [8.379, 9.39, 5.873], [7.266, 1.472, 11.565], [7.14, 9.61, 6.93], [4.124, 10.233, 6.679], [3.674, 7.267, 7.451], [4.246, 0.452, 13.29], [10.28, 2.947, 6.279], [1.002, 5.292, 13.459], [10.014, 7.74, 13.121], [2.649, 7.99, 9.909], [7.523, 2.832, 10.694], [3.512, 2.835, 12.082], [0.056, 8.493, 7.336], [9.87, 8.713, 5.883], [3.266, 1.282, 12.296], [3.989, 8.315, 14.095], [3.136, 8.135, 11.451], [4.412, 5.689, 15.171], [8.625, 8.005, 12.286], [0.149, 0.279, 14.879], [9.252, 5.818, 6.332], [8.962, 2.128, 6.817], [6.803, 6.277, 11.401], [8.11, 1.006, 12.883], [9.746, 4.379, 5.688], [3.961, 7.389, 9.046], [6.796, 8.162, 7.593], [7.65, 5.815, 6.738], [4.055, 0.388, 8.173], [0.745, 3.134, 7.595], [2.296, 9.51, 9.446], [5.23, 6.776, 23.28], [8.768, 4.353, 20.949], [5.317, 0.574, 19.476], [8.838, 5.769, 19.418], [5.229, 2.892, 24.754], [7.012, 8.488, 20.669], [3.479, 4.188, 24.384], [1.662, 0.609, 19.518], [1.73, 2.893, 24.756], [6.981, 9.44, 24.381], [10.48, 0.41, 22.995], [6.979, 2.939, 22.799], [8.68, 1.814, 21.164], [5.232, 8.145, 24.752], [5.229, 0.085, 24.806], [1.777, 1.799, 21.17], [3.478, 2.938, 22.799], [1.694, 5.835, 19.442], [3.48, 9.439, 24.381], [8.641, 7.06, 21.078], [6.977, 4.189, 24.384], [10.485, 3.262, 20.737], [5.25, 9.573, 20.902], [1.794, 7.079, 21.102], [3.48, 0.411, 22.992], [7.068, 1.942, 19.17], [8.728, 6.775, 23.282], [10.483, 8.189, 22.795], [1.716, 9.59, 20.865], [3.254, 1.97, 19.044], [10.48, 9.436, 24.383], [1.687, 4.348, 21.025], [3.481, 5.661, 22.994], [3.542, 3.262, 16.274], [5.205, 4.275, 20.95], [1.729, 6.775, 23.279], [3.456, 0.112, 15.85], [4.885, 5.451, 17.514], [5.174, 1.786, 21.076], [8.73, 8.144, 24.753], [8.729, 0.086, 24.811], [7.018, 3.273, 20.694], [10.464, 7.165, 19.257], [6.961, 6.348, 16.042], [10.481, 2.936, 22.802], [8.726, 0.661, 19.44], [10.482, 8.489, 20.683], [3.402, 3.234, 20.716], [0.008, 9.876, 18.904], [5.231, 1.526, 23.281], [3.481, 8.188, 22.797], [1.729, 5.334, 24.807], [5.229, 5.335, 24.808], [5.161, 5.701, 19.493], [1.73, 1.525, 23.283], [8.731, 2.894, 24.756], [10.463, 1.843, 19.339], [3.506, 9.974, 19.021], [8.726, 5.334, 24.81], [6.978, 5.661, 22.994], [3.588, 7.245, 19.096], [6.983, 8.189, 22.796], [1.729, 8.143, 24.75], [6.982, 0.413, 22.994], [1.731, 0.084, 24.809], [3.502, 8.506, 20.646], [10.479, 4.189, 24.385], [1.477, 0.877, 17.369], [5.334, 7.068, 21.065], [6.996, 9.931, 19.114], [8.732, 1.526, 23.285], [10.477, 5.661, 22.996], [9.148, 8.67, 16.841], [6.968, 1.268, 15.898], [7.104, 7.294, 18.879], [8.95, 0.747, 17.202], [8.392, 2.391, 13.801], [6.503, 7.197, 13.744], [6.134, 8.952, 16.574], [1.135, 8.653, 16.434], [9.201, 6.094, 17.262], [8.778, 9.622, 20.845], [1.026, 5.736, 15.008], [7.334, 0.081, 13.908], [7.457, 7.804, 17.037], [0.023, 10.221, 16.735], [0.025, 4.63, 19.159], [3.644, 7.872, 16.56], [4.325, 9.131, 12.591], [6.047, 3.782, 15.703], [6.332, 5.425, 14.4], [5.174, 1.208, 17.479], [0.13, 6.872, 16.353], [8.054, 4.883, 13.769], [3.381, 4.686, 19.307], [3.37, 1.473, 16.974], [0.296, 6.439, 12.539], [1.658, 6.31, 17.372]]}, "structure_after_r2SCAN": {"cell_angstrom": [10.5, 10.5, 30.0], "elements": "O O O O O O Si O O O O O Si Si O O Si O O Si O O Si Si O O O Si O Si Si O O O O O Si O O O Si O O Si Si Si O Si Si Si Si Si O O Si Si O O O O O Si O O Si O O O O O O O Hf O Hf Hf O Hf Hf Hf O Hf O O O O O O O Hf Hf O Hf Hf O O O O Hf O O O Hf O O O O Hf O O O O O Hf O O O Hf Hf Hf O Hf O O O Hf Hf O O O O O O O O O O Hf Hf O O O Hf O O Ac O O O O O O O O O O Nb Nb O Ac Nb O Nb O Nb O O Nb O O", "tags": "11011101000011110100001111110101011001101010001011111001111110011000000121112121222212212121211121221121211211122111211112222122112212222121112211111111111111111111111111", "positions_angstrom": [[9.038, 3.606, 11.482], [1.866, 1.009, 12.792], [5.738, 10.232, 6.302], [7.473, 4.834, 19.456], [5.515, 4.538, 13.266], [3.858, 0.545, 10.942], [6.43, 6.566, 7.53], [0.353, 4.036, 13.37], [1.25, 0.537, 7.415], [0.655, 1.933, 5.295], [3.642, 8.702, 6.74], [6.142, 5.999, 9.052], [5.071, 4.566, 16.475], [6.045, 5.454, 10.553], [10.062, 1.308, 9.082], [6.23, 8.88, 11.969], [0.728, 7.141, 7.931], [2.206, 1.766, 9.491], [9.621, 7.134, 5.384], [8.644, 1.46, 8.269], [10.139, 5.967, 7.689], [3.02, 0.403, 5.622], [9.282, 3.843, 13.08], [0.616, 0.166, 13.442], [0.767, 9.087, 13.116], [9.779, 0.608, 12.64], [2.794, 5.096, 13.085], [4.125, 4.461, 12.434], [0.461, 9.756, 5.189], [7.285, 7.687, 12.373], [0.999, 1.764, 8.452], [4.495, 5.324, 11.081], [2.16, 6.698, 7.279], [1.25, 7.3, 9.504], [6.552, 3.939, 10.736], [4.944, 6.432, 6.816], [1.363, 0.512, 5.798], [7.832, 2.462, 9.224], [9.994, 7.559, 14.876], [7.773, 0.113, 8.043], [3.139, 0.425, 9.493], [8.379, 9.39, 5.873], [7.473, 1.569, 11.719], [7.14, 9.61, 6.93], [4.124, 10.233, 6.679], [3.674, 7.267, 7.451], [4.325, 0.409, 13.306], [10.28, 2.947, 6.279], [1.287, 5.364, 13.6], [10.259, 7.81, 13.314], [2.678, 8.014, 9.936], [7.746, 2.876, 10.78], [3.755, 2.879, 12.204], [0.056, 8.493, 7.336], [9.87, 8.713, 5.883], [3.401, 1.331, 12.345], [4.173, 8.273, 14.12], [3.241, 8.145, 11.453], [4.798, 5.754, 15.379], [8.855, 8.053, 12.482], [0.458, 0.354, 15.076], [9.252, 5.818, 6.332], [8.962, 2.128, 6.817], [7.03, 6.458, 11.358], [8.302, 1.127, 13.062], [9.746, 4.379, 5.688], [3.961, 7.389, 9.046], [6.796, 8.162, 7.593], [7.65, 5.815, 6.738], [4.055, 0.388, 8.173], [0.745, 3.134, 7.595], [2.333, 9.544, 9.498], [5.702, 6.871, 23.497], [9.231, 4.429, 21.172], [5.789, 0.636, 19.69], [9.295, 5.835, 19.652], [5.701, 2.987, 24.971], [7.48, 8.558, 20.879], [3.951, 4.283, 24.601], [2.132, 0.676, 19.734], [2.202, 2.988, 24.973], [7.453, 9.534, 24.598], [10.952, 0.504, 23.212], [7.451, 3.034, 23.016], [9.145, 1.895, 21.376], [5.704, 8.24, 24.968], [5.701, 0.18, 25.023], [2.249, 1.881, 21.384], [3.95, 3.033, 23.016], [2.156, 5.901, 19.642], [3.952, 9.534, 24.598], [9.108, 7.14, 21.302], [7.449, 4.284, 24.6], [10.953, 3.335, 20.947], [5.716, 9.647, 21.126], [2.266, 7.155, 21.309], [3.952, 0.506, 23.209], [7.541, 2.006, 19.37], [9.2, 6.87, 23.498], [10.955, 8.284, 23.012], [2.181, 9.67, 21.088], [3.708, 2.033, 19.248], [10.952, 9.531, 24.6], [2.154, 4.432, 21.225], [3.953, 5.756, 23.211], [3.99, 3.334, 16.509], [5.666, 4.356, 21.163], [2.201, 6.87, 23.496], [3.946, 0.19, 16.033], [5.376, 5.527, 17.716], [5.651, 1.868, 21.283], [9.202, 8.239, 24.969], [9.201, 0.18, 25.028], [7.479, 3.34, 20.904], [10.929, 7.22, 19.48], [7.438, 6.382, 16.091], [10.952, 3.031, 23.018], [9.195, 0.719, 19.665], [10.956, 8.558, 20.896], [3.868, 3.305, 20.921], [0.488, 9.919, 19.108], [5.703, 1.62, 23.498], [3.953, 8.283, 23.014], [2.201, 5.429, 25.024], [5.701, 5.43, 25.025], [5.62, 5.767, 19.702], [2.202, 1.62, 23.5], [9.203, 2.989, 24.973], [10.935, 1.9, 19.56], [3.974, 10.039, 19.258], [9.198, 5.429, 25.027], [7.45, 5.756, 23.211], [4.029, 7.304, 19.294], [7.455, 8.284, 23.013], [2.201, 8.238, 24.967], [7.454, 0.508, 23.21], [2.202, 0.179, 25.026], [3.967, 8.578, 20.851], [10.951, 4.284, 24.602], [1.944, 0.893, 17.562], [5.799, 7.145, 21.267], [7.461, 9.991, 19.346], [9.204, 1.621, 23.501], [10.949, 5.756, 23.213], [9.577, 8.713, 17.078], [7.484, 1.526, 16.177], [7.594, 7.34, 19.088], [9.424, 0.811, 17.462], [8.687, 2.538, 13.885], [6.692, 7.223, 13.805], [6.519, 8.862, 16.845], [1.536, 8.692, 16.554], [9.609, 6.147, 17.478], [9.255, 9.692, 21.065], [1.294, 5.739, 15.171], [7.522, 0.292, 14.153], [7.907, 7.782, 17.215], [0.46, 10.267, 16.955], [0.482, 4.691, 19.369], [4.064, 7.926, 16.725], [4.45, 9.112, 12.628], [6.462, 3.882, 15.872], [6.682, 5.483, 14.517], [5.631, 1.265, 17.694], [0.521, 6.92, 16.529], [8.356, 5.021, 13.692], [3.848, 4.745, 19.503], [3.829, 1.528, 17.175], [0.588, 6.542, 12.715], [2.055, 6.368, 17.547]]}, "run_times": ["melt and quench of 2 cells with the learned potential PET-MAD, 64 runs (170 atoms): 3,037 to 6,193 s each on 4 vCPUs (AMD EPYC, Intel Xeon).", "r²SCAN relaxation, 128 runs (170 atoms): 350 to 2,711 s each on 16 vCPUs (AMD EPYC, Intel Xeon).", "HSE06 single point, 4 runs (170 atoms): 1,071 to 3,193 s each on 16 vCPUs (AMD EPYC, Intel Xeon)."]}